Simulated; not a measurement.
{"formula": "Na2PdCl4", "space_group": "P4/ncc", "property": "refractive index and optical absorption", "method": {"name": "r²SCAN by independent particles, moved to HSE06's gap, without excitons, local fields, phonons or spin–orbit coupling", "program": "our DFT code", "known_error": "In our tests on 54 crystals with direct gaps over 1.2 eV, it missed the refractive index measured below the gap by 3% on average, while Abbe numbers were about a quarter too high, and absorption near the edge was often only half the measured."}, "notes": ["If this gap lies between the filled and the empty d levels of Pd, excitations within that shell can absorb light far below it.", "The onsets share the error of HSE06's gap. We have no test on such crystals, and in our tests on nine compounds of Pd, Pt or Ir without moments, none an oxide, fluoride or chloride, HSE06 missed the measured gap by 0.3 eV on average, either way.", "The remaining notes are on the crystal's structure and ground state.", "In our tests on compounds of Rh, Ir, Pd, Pt or Au with oxygen or a halogen, the gap in r²SCAN was typically 30 to 50% narrower than HSE06's, which may itself be too wide."], "caution": "The crystal's structure or ground state is in some doubt; see the notes after the results.", "structure": {"origin_choice": 2, "cell": {"a": 9.597, "c": 7.437}, "sites": [["Na", "8f", 0.0571, 0.9429, 0.25], ["Pd", "4c", 0.25, 0.25, 0.0663], ["Cl", "16g", 0.0144, 0.1947, 0.0707]], "relaxed_in": "r²SCAN", "starting_structure": "a measured one from the Crystallography Open Database"}, "values": {"refractive_index_at_long_wavelengths": 1.76, "electronic_permittivity": 3.1, "refractive_index_at_589_nm": 1.81, "refractive_index_at_589_nm_by_polarisation": {"across c": 1.89, "along c": 1.62}, "birefringence_at_long_wavelengths": 0.232, "birefringence_at_589_nm": 0.27, "abbe_number": 22, "onset_of_direct_absorption_at_1_per_μm_eV": 3.56, "onset_above_band_gap_eV": 0.66, "onset_of_direct_absorption_at_10_per_μm_eV": 4.91, "direct_absorption_at_589_nm_per_μm": 0, "efficiency_of_an_ideal_solar_cell_0.5_μm_thick_by_direct_absorption_percent": 1.1}, "ground_state": {"method": "r²SCAN", "program": "our DFT code", "energy_above_hull_meV_per_atom": 0, "magnetic_order": "none"}, "notes_on_the_results": {"notes": ["Every transition is moved up by 1.44 eV, which makes the least direct gap 2.91 eV, as in HSE06. That is also its band gap.", "The transition across r²SCAN's least direct gap, at Γ, is forbidden or nearly so: its Kane energy 2|p|²/m is under 0.01 eV. The first transition at that point whose mean Kane energy is 1 eV or more lies 2.17 eV higher.", "Direct absorption that is under 1 per μm, but can still matter in a thick piece, begins at the least direct gap of 2.91 eV.", "The polarisations' onsets lie close together: their spread, from where one reaches 1 per μm to where all do, is 0.04 eV.", "Up to 10 eV, the mean ε₂, smoothed, has peaks of 0.62 at 4.0 eV, 3.6 at 5.1 eV, 4.4 at 6.4 eV and 1.6 at 7.7 eV.", "Sunlight (AM1.5G) offers 2.4 mA/cm² above the band gap of 2.91 eV, of which a film 500 nm thick on a mirror, with no reflection at its front, absorbs 0.5. With only the radiative loss of a perfect absorber with that gap, a film's efficiency would be 1.1%.", "The remaining notes are on the crystal's structure and ground state.", "Only estimates put some other structures of this formula higher, so one may still be lower. They rest on stored DFT results in ABINIT's r²SCAN, shifted by a fit to the scale of our DFT code's r²SCAN. Only the shift depends on structures that a learned potential relaxed."]}, "run_times": {"this_property": ["Our DFT code, HSE06 single point with band energies (28 atoms, 36 k-points, bands at 4 k-points): 66 s on 32 vCPUs (AMD EPYC).", "Our DFT code, r²SCAN single point with independent-particle optics, 2 runs (28 atoms, 24 k-points): 41 s (1 k-point for the optics, 62 empty bands) and 11 min (145 empty bands) on 4 vCPUs (AMD EPYC).", "Together these used 83 vCPU-minutes."]}}